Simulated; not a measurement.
{"formula": "RhPd4Pt5", "space_group": "P4/mmm", "property": "electric field gradients and quadrupole couplings", "method": {"name": "r²SCAN", "program": "dft", "known_error": "In our tests on 74 crystals, none a known magnet or with a U, 83 quadrupole couplings lay typically 10% from the measured ones, but small ones can be far off, and in four salts with nearly degenerate d orbitals Fe's Mössbauer splittings were mostly 1.6 to 3 times too large."}, "notes": ["Spin–orbit coupling is left out, which can move the gradients at and beside Pt. In our tests it moved some heavy elements' by next to nothing, and Bi's in Bi₂Se₃ by over half.", "The gradients are those of the magnetic state, whose order, uneven filling of the orbitals or slight distortion can give a site a gradient or an asymmetry that the structure's symmetry forbids.", "The remaining notes are on the crystal's structure and ground state.", "The magnetic orders were compared without spin–orbit coupling, which is strong on Rh, and can change which is lowest.", "r²SCAN can give a metal moments that are too large, or that the real one lacks, and can choose the wrong order."], "caution": "Some of these results are doubtful; see the notes after them.", "structure": {"cell": {"a": 2.759, "c": 19.704}, "sites": [["Rh", "1a", 0, 0, 0], ["Pd", "2g", 0, 0, 0.1986], ["Pd", "2g", 0, 0, 0.3998], ["Pt", "1d", 0.5, 0.5, 0.5], ["Pt", "2h", 0.5, 0.5, 0.097], ["Pt", "2h", 0.5, 0.5, 0.2996]], "relaxed_in": "r²SCAN", "starting_structure": "a calculated one from the Alexandria database"}, "values": {"sites": null}, "ground_state": {"method": "r²SCAN", "program": "dft", "energy_above_hull_meV_per_atom": 2, "magnetic_order": "ferromagnetic"}, "notes_on_the_results": {"notes": ["The gradients are for atoms at rest. Vzz is the tensor's principal value of largest size, in 10²¹ V/m², and η its asymmetry. A site's number counts its element's sites in the structure's order. None is given as a value, since a gradient at Pt didn't settle.", "The gradient at Pt1 didn't settle, since its Vzz of about +0.13 changes by 0.05 on a coarser mesh of k-points.", "At Pt2, Vzz = +0.83 along c and η = 0.", "The gradient at Pt3 didn't settle, since its Vzz of about −0.06 changes by 0.05 on a coarser mesh of k-points.", "By Löwdin's projections, Pt2's d orbitals hold 8.91 electrons, and dxy + dx²−y² − (dxz + dyz)/2 − dz² is −0.03, with z along the axis of Vzz. These counts move charge from anions to cations, so they compare only between sites with like neighbours, and to about 0.03 electron. A positive imbalance makes Vzz more positive, but uneven p orbitals, which aren't counted, often outweigh it.", "Vzz at other sites: Rh −1.07, Pd1 +0.87, Pd2 +1.66.", "At another element's site that isn't called unsure, a coarser mesh of k-points may change the gradient by up to a quarter, or by 0.04 × 10²¹ V/m² where it is small."]}, "run_times": {"this_property": ["r²SCAN single point with electric field gradients, 2 runs (10 atoms, spin-polarised, 800 eV cutoff): 2.4 min (1,296 k-points) and 3.8 min (2,646 k-points) on 16 vCPUs (AMD EPYC).", "r²SCAN single point (10 atoms, 676 k-points, spin-polarised): 41 s on 16 vCPUs (AMD EPYC).", "Together these used 1.8 vCPU-hours."]}}